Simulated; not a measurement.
{"subject": "Segregation of Ti in place of Ru to the Σ5 (310)[001] symmetric tilt boundary of RuAl (CsCl type)", "series": ["Guests in place of Ru at the Σ5 (310)[001] symmetric tilt boundary of RuAl (CsCl type), in which the guest changes", "Ti in place of Ru at the grain boundaries of RuAl (CsCl type), in which the boundary changes"], "method": "Plane-wave PAW r²SCAN, at a cutoff of 450 eV, with no spin–orbit coupling, zero-point energy or entropy. The periodic cell has 156 sites and one guest for every 0.84 nm² of the boundary, 8.9 Å from its images. Its size is fixed, and its second boundary, whose atoms are held, is 12.5 Å away. The learned potential PET-MAD proposed forms at the boundary from 50 starts. r²SCAN relaxed 5 of those forms, mostly the likeliest to be lowest. The perfect crystal, in a cell of 128 sites, was searched likewise. Throughout, the perfect crystal included, the guest replaces one Ru atom. It may prefer another sort of site, which isn't compared here. A guest beside a vacancy wasn't tried, and a large one may lie lower there. Relaxations ran to 0.015 eV/Å, looser than the program's default, on 4 k-points with a Gaussian smearing of 0.25 eV. Each energy is a single point on 26 k-points, at a smearing of 0.15 eV, with a search for lower electronic states, extrapolated to no smearing. In those the program solves a few k-points and interpolates to the rest, which isn't its default, and the search's trials take a coarser mesh. The other cells' meshes are about as dense. The other methods are such single points on r²SCAN's lowest structures, scaled to their own volume of RuAl: PBEsol (360 eV, lengths × 0.9975) and RPBE (360 eV, lengths × 1.0131). Neighbours are an element's atoms up to 1.25 times as far as its nearest. A segregation energy is a form's energy less that of the guest's lowest form in the perfect crystal, so a negative one means that the boundary binds it. Whether the guest would dissolve or precipitate isn't tested.", "known_errors": "In our tests on 6 cases in conducting compounds, twice the area moved the lowest segregation energy by 0.03 eV on average (3% of the mean size, and at most 0.05 eV), and the change in the work of separation by 0.02 eV on average (2% of the mean size, and at most 0.03 eV). Harder searches on other potentials found a form over 0.05 eV lower, in the bulk or at the boundary, in 1 of 20 random cases, and on the faces in 1 of 20. The wider cells were of NiAl, RuAl and TiN, the searches were in those, ZrN and TaN, and neither had a silicide or an antisite.", "lab_check": "Too few measurements could be compared to pass or fail our segregation energies in conducting compounds. Against the only one, a loosely measured free energy in NiAl, r²SCAN bound the guest too strongly, by 438% of the measured size.", "clean_boundary": {"method": "r²SCAN", "crystal": "CsCl type", "sigma": 5, "disorientation_deg": 36.87, "energy_J_m2": 1.424, "excess_volume_A": 0.25, "work_of_separation_J_m2": 3.66, "roomiest_hole_radius_A": 2.05, "roomiest_hole_radius_in_the_bulk_A": 1.67, "repeat_in_coincidence_cells": 1, "found_by": "A search of 759 trials on interatomic potentials, ranked by the learned PET-MAD, varied the grains' slide, the boundary's number of atoms and its repeat, at the crystal's composition. r²SCAN relaxed the lowest candidates, and this is the lowest of those that ended soundly, or the simplest that ties with it."}, "in_the_perfect_crystal": [{"form": "in place of Ru", "r²SCAN": {"site_without_the_guest": {"neighbours": "8 Al at a mean 2.58 Å and 6 Ru at a mean 2.98 Å", "Voronoi_volume_A3": 13.3}, "guest_to_neighbours_A": {"Al": [2.74, 2.74, 2.74, 2.74, 2.74, 2.74, 2.74, 2.74], "Ru": [2.85, 2.85, 2.85, 2.85, 2.86, 2.86]}, "guest_Voronoi_volume_A3": 14.4, "largest_move_of_the_host_A": 0.15, "guest_Bader_charge_e": 1.24, "guest_Hirshfeld_moment_muB": 0.0}, "PBEsol": {"guest_Hirshfeld_moment_muB": 0.0}, "RPBE": {"guest_Hirshfeld_moment_muB": 0.0}}], "at_the_boundary": [{"form": "in place of Ru, 0.3 Å from the plane (the roomiest site)", "such_places_per_nm2": 3.55, "r²SCAN": {"site_without_the_guest": {"neighbours": "3 Al at a mean 2.52 Å and 6 Ru at a mean 2.77 Å", "Voronoi_volume_A3": 15.1}, "guest_to_neighbours_A": {"Ru": [2.42, 2.42, 2.72, 2.72], "Al": [2.58, 2.72, 2.76, 2.92]}, "guest_Voronoi_volume_A3": 15.7, "largest_move_of_the_host_A": 0.18, "guest_Bader_charge_e": 1.35, "guest_Hirshfeld_moment_muB": 0.0, "segregation_energy_eV": -1.5}, "PBEsol": {"guest_Hirshfeld_moment_muB": 0.0}, "RPBE": {"guest_Hirshfeld_moment_muB": 0.0}}, {"form": "in place of Ru, 0.6 Å from the plane", "such_places_per_nm2": 3.55, "r²SCAN": {"site_without_the_guest": {"neighbours": "8 Al at a mean 2.77 Å and 7 Ru at a mean 3.01 Å", "Voronoi_volume_A3": 14.9}, "guest_to_neighbours_A": {"Ru": [2.58, 2.58, 2.95, 2.95, 2.96], "Al": [2.67, 2.67, 2.82, 2.82, 2.83, 2.83, 3.17, 3.17]}, "guest_Voronoi_volume_A3": 15.5, "largest_move_of_the_host_A": 0.16, "guest_Bader_charge_e": 1.3, "guest_Hirshfeld_moment_muB": 0.0, "segregation_energy_eV": -0.49}}, {"form": "in place of Ru, 1.7 Å from the plane", "such_places_per_nm2": 3.55, "r²SCAN": {"site_without_the_guest": {"neighbours": "6 Al at a mean 2.57 Å and 7 Ru at a mean 2.86 Å", "Voronoi_volume_A3": 13.3}, "guest_to_neighbours_A": {"Ru": [2.4, 2.4, 2.88, 2.9, 2.99, 2.99], "Al": [2.67, 2.67, 2.68, 2.68, 2.82, 2.82]}, "guest_Voronoi_volume_A3": 13.9, "largest_move_of_the_host_A": 0.19, "guest_Bader_charge_e": 1.28, "guest_Hirshfeld_moment_muB": 0.0, "segregation_energy_eV": -0.24}}, {"form": "in place of Ru, 1.2 Å from the plane", "such_places_per_nm2": 3.55, "r²SCAN": {"site_without_the_guest": {"neighbours": "8 Al at a mean 2.61 Å and 7 Ru at a mean 3.18 Å", "Voronoi_volume_A3": 14.3}, "guest_to_neighbours_A": {"Al": [2.63, 2.63, 2.69, 2.69, 2.87, 2.87, 2.88, 2.88], "Ru": [2.93, 2.93, 2.93, 2.93, 3.04, 3.29, 3.39]}, "guest_Voronoi_volume_A3": 15.6, "largest_move_of_the_host_A": 0.2, "guest_Bader_charge_e": 1.23, "guest_Hirshfeld_moment_muB": 0.0, "segregation_energy_eV": 0.25}}, {"form": "in place of Ru, 2.3 Å from the plane (the tightest site)", "such_places_per_nm2": 3.55, "r²SCAN": {"site_without_the_guest": {"neighbours": "8 Al at a mean 2.52 Å and 6 Ru at a mean 3.07 Å", "Voronoi_volume_A3": 12.7}, "guest_to_neighbours_A": {"Ru": [2.4, 2.85, 2.93, 2.93], "Al": [2.6, 2.6, 2.66, 2.66, 2.7, 2.7, 2.7, 2.7]}, "guest_Voronoi_volume_A3": 13.6, "largest_move_of_the_host_A": 0.25, "guest_Bader_charge_e": 1.14, "guest_Hirshfeld_moment_muB": 0.0, "segregation_energy_eV": 0.77}}], "lowest_form": {"segregation_energy_eV": {"r²SCAN": -1.5, "PBEsol": -1.55, "RPBE": -1.42}, "agreement": "The methods agree on the sign. In r²SCAN, PBEsol and RPBE the boundary binds the guest. They span 0.13 eV, or 8% of the largest."}, "cohesion": {"method": "The cell is parted at the weakest cut that was found for the clean boundary (others may be as weak) by 13 Å of vacuum, with a dipole correction, and relaxed. The change in the work of separation is the guest's energy on the faces less that in its lowest form at the boundary (Rice and Wang's measure), so a positive one strengthens it and a negative one embrittles it. This is ideal brittle parting, with no plasticity, and it matters only as far as the guest gathers there. r²SCAN relaxed 2 of the potential's forms on the faces.", "lab_check": "Too few measurements could be compared to pass or fail our changes to cohesion in conducting compounds. r²SCAN had the right sign for 0 of 2 guests that mechanical tests find to strengthen NiAl's boundaries, or for 2 of 2 with the guest left where the cut finds it. No other compound was checked.", "doubts": ["Some of these results are doubtful; see the notes after them."], "with_the_guest_in_its_lowest_form_on_or_just_under_either_face": {"form": "in place of Ru, in the outermost plane of a face that ends in Ru", "r²SCAN": {"site_without_the_guest": {"neighbours": "6 Ru at a mean 2.68 Å and 2 Al at a mean 2.99 Å"}, "guest_to_neighbours_A": {"Ru": [2.39, 2.39, 2.54, 2.54], "Al": [2.92, 3.1]}, "largest_move_of_the_host_A": 0.13, "guest_Bader_charge_e": 1.25, "guest_Hirshfeld_moment_muB": 0.01, "change_in_work_function_eV": -0.23, "segregation_energy_eV": -2.11}, "PBEsol": {"guest_Hirshfeld_moment_muB": 0.05}, "RPBE": {"guest_Hirshfeld_moment_muB": 0.06}, "change_in_work_of_separation_eV_per_guest": {"r²SCAN": -0.61, "PBEsol": -0.63, "RPBE": -0.51}, "at_this_coverage": {"r²SCAN": {"J_m2": -0.12, "percent_of_the_clean_work": -3.2}}, "agreement": "The methods agree on the sign. In r²SCAN, PBEsol and RPBE it lowers the work of separation of the boundary. They span 0.12 eV, or 19% of the largest."}, "with_the_guest_left_where_that_cut_finds_it": "the same form", "notes_on_the_results": {"doubts": ["In r²SCAN, PBEsol and RPBE, on the faces, the cell without the guest is magnetic, and the guest can change its moments."]}}, "structure": {"about": "The lowest form at the boundary, relaxed in r²SCAN, in Å, from the guest outwards. The boundary is normal to z.", "cell": [[8.949, 0.0, 0.0], [0.0, 9.433, 0.0], [0.0, 0.0, 25.033]], "atoms": "Ti 0.00 0.00 0.00; Ru -1.51 0.72 1.74; Ru 1.51 0.72 1.74; Al 0.00 -2.11 -1.49; Ru -1.49 -2.18 0.64; Ru 1.49 -2.18 0.64; Al 0.00 1.09 -2.49; Al 0.00 2.58 0.97; Al 0.00 -1.16 2.67; Ru 3.15 0.09 -0.28; Ru -3.15 0.09 -0.28; Ru -1.50 2.70 -1.10; Ru 1.50 2.70 -1.10; Ru 1.50 -0.88 -3.10; Ru -1.50 -0.88 -3.10; Al -2.98 -2.06 -1.42; Al 2.98 -2.06 -1.42; Al 2.97 1.10 -2.48; Al -2.97 1.10 -2.48; Al 3.02 2.51 0.94; Al -3.02 2.51 0.94; Al 0.00 1.77 3.68; Al -2.96 -1.19 2.67; Al 2.96 -1.19 2.67; Al 0.00 -3.84 2.01; Al 0.00 -4.64 -0.51; Ru 1.50 -3.83 -2.28; Ru -1.50 -3.83 -2.28; Ru -1.51 3.63 2.64; Ru 1.51 3.63 2.64; Ru -1.49 -0.14 4.54; Ru 1.49 -0.14 4.54; Ru 4.47 0.65 1.82; Al 0.00 3.74 -3.16; Ru 1.49 1.97 -4.24; Ru -1.49 1.97 -4.24; Al 0.00 -2.75 -4.16; Ru -4.47 -2.11 0.70; Ru 1.49 -2.95 3.75; Ru -1.49 -2.95 3.75; Al 0.00 0.02 -5.07; Al 2.98 1.78 3.71; Al -2.98 1.78 3.71; Al -2.99 -3.84 2.03; Al 3.00 -3.84 2.03; Ru 4.47 2.71 -1.13; Ru 4.47 -0.85 -3.05; Al 2.98 -4.65 -0.50; Al -2.98 -4.65 -0.50; Al 2.99 3.75 -3.17; Al -2.99 3.75 -3.17; Al 2.99 -2.75 -4.15; Al -2.99 -2.75 -4.15; Al 2.99 0.03 -5.07; Al -2.99 0.03 -5.07; Al 0.00 -1.97 5.61; Ru 4.47 -3.82 -2.27; Ru -4.47 3.62 2.67; Ru 1.49 2.70 5.57; Ru -1.49 2.70 5.57; Ru 4.47 -0.14 4.55; Ru 1.49 -1.82 -6.02; Ru -1.50 -1.82 -6.02; Ru 4.47 1.97 -4.24; Al 0.00 4.55 4.61; Al 0.00 0.78 6.43; Ru -4.47 -2.95 3.76; Al 2.98 -1.97 5.61; Al -2.98 -1.97 5.61; Al 0.00 2.94 -6.10; Ru 1.49 -4.67 -5.05; Ru -1.49 -4.67 -5.05; Al 2.98 0.78 6.43; Al -2.98 0.78 6.43; Al 2.98 4.56 4.63; Al -2.98 4.56 4.63; Ru 1.49 1.01 -6.97; Ru -1.49 1.01 -6.97; Al 2.98 2.94 -6.10; Al -2.98 2.94 -6.10; Ru 4.47 2.71 5.58; Ru 1.49 -1.05 7.48; Ru -1.49 -1.05 7.48; Ru 4.47 -1.81 -6.02; Ru 1.49 -3.89 6.50; Ru -1.49 -3.89 6.50; Al 0.00 -3.73 -6.91; Al 0.00 -0.83 -7.91; Ru 4.47 -4.67 -5.05; Al 0.00 3.69 7.46; Ru 4.47 1.02 -6.97; Al 2.98 -3.74 -6.91; Al -2.98 -3.74 -6.91; Al 2.98 -0.83 -7.92; Al -2.99 -0.83 -7.92; Ru 1.49 1.75 8.31; Ru -1.49 1.75 8.31; Ru 4.47 -1.05 7.48; Ru 4.47 -3.89 6.50; Al 2.98 3.69 7.46; Al -2.98 3.69 7.46; Al 0.00 -2.97 8.37; Ru 1.49 3.86 -7.97; Ru -1.49 3.86 -7.97; Al 0.00 1.95 -8.83; Ru 1.49 -2.75 -8.77; Ru -1.49 -2.75 -8.77; Al 2.98 -2.97 8.37; Al 0.00 -0.03 9.37; Al -2.98 -2.97 8.37; Al 2.98 1.95 -8.84; Al -2.98 1.95 -8.83; Ru 4.47 1.75 8.31; Al 2.98 -0.03 9.37; Al -2.98 -0.03 9.37; Ru 4.47 3.86 -7.98; Ru 1.49 0.10 -9.91; Ru -1.49 0.10 -9.91; Ru 4.47 -2.75 -8.77; Al 0.00 2.63 10.08; Ru 1.49 -1.90 10.25; Ru -1.49 -1.90 10.25; Ru 1.49 4.59 9.42; Ru -1.49 4.59 9.42; Al 0.00 -1.87 -10.49; Al 0.00 -4.53 -9.83; Al 2.98 2.63 10.08; Al -2.99 2.63 10.08; Ru 4.47 0.10 -9.91; Al 2.98 -1.87 -10.49; Al -2.99 -1.87 -10.49; Al 2.98 -4.53 -9.83; Al -2.98 -4.53 -9.83; Ru 1.49 3.07 -10.76; Ru -1.49 3.07 -10.76; Ru 4.47 -1.90 10.25; Ru 4.47 4.59 9.42; Ru 1.49 0.97 11.42; Ru -1.49 0.97 11.42; Al 0.00 1.25 -11.59; Al 0.00 -3.66 11.07; Al 2.98 1.25 -11.59; Al -2.99 1.25 -11.59; Al 2.98 -3.66 11.07; Al -2.99 -3.66 11.07; Ru 4.47 3.07 -10.76; Al 0.00 -1.07 12.02; Ru 4.47 0.97 11.42; Al 2.98 -1.07 12.02; Al -2.99 -1.07 12.02; Ru 1.49 -3.60 -11.84; Ru -1.49 -3.60 -11.84; Ru 0.00 3.69 12.28; Ru 2.98 3.69 12.28; Ru -2.99 3.69 12.28; Ru 4.47 -3.60 -11.84"}, "run_times": ["relaxations with the learned potential PET-MAD, which propose the guest's sites, 3 runs (128 to 156 atoms): 43 to 422 s each on 16 vCPUs (AMD EPYC).", "r²SCAN relaxation, 9 runs (128 to 156 atoms): 93 to 465 s each on 8 vCPUs (AMD EPYC).", "r²SCAN single point, with a search for lower electronic states, in the DFT code (128 atoms): 162 s on 16 vCPUs (AMD EPYC).", "r²SCAN single point, with a search for lower electronic states, in the DFT code, 8 runs (128 to 156 atoms): 34 to 248 s each on one H200.", "PBEsol stresses of the perfect crystal, for its lattice, in the DFT code (2 atoms): 5 s on 16 vCPUs (AMD EPYC).", "PBEsol single point, with a search for lower electronic states, in the DFT code, 5 runs (128 to 156 atoms): 17 to 104 s each on one H200.", "RPBE stresses of the perfect crystal, for its lattice, in the DFT code (2 atoms): 5 s on 16 vCPUs (AMD EPYC).", "RPBE single point, with a search for lower electronic states, in the DFT code, 4 runs (128 to 156 atoms): 25 to 67 s each on one H200.", "RPBE single point, with a search for lower electronic states, in the DFT code, 2 runs (128 to 156 atoms): 20 to 21 s each on one H100.", "r²SCAN single point, with a search for lower electronic states, in the DFT code (156 atoms): 59 s on one H100.", "PBEsol single point, with a search for lower electronic states, in the DFT code (156 atoms): 27 s on one H100.", "r²SCAN relaxation, in which at least one calculation stopped for want of memory: 240 s on 8 vCPUs (AMD EPYC).", "r²SCAN relaxation (156 atoms): 448 s on 16 vCPUs (AMD EPYC).", "r²SCAN relaxation, 4 runs (156 atoms): 27 to 31 s each on one H200.", "r²SCAN single point, with a search for lower electronic states, in the DFT code (156 atoms): 3,758 s on 32 vCPUs (AMD EPYC)."]}